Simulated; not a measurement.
{"formula": "Sr3AlO", "space_group": "Pm-3m", "property": "Bader charges", "method": {"name": "r²SCAN+rVV10, with Bader's analysis of the density", "program": "our DFT code", "known_error": "In our tests on over 100 crystals, our DFT code's and VASP's mean charges of an element differed by 0.01 e in the median, and by about 0.3 e at most, in perchlorates, where our DFT code's match a calculation with all the electrons."}, "notes": ["A Bader charge is not an oxidation state: in a salt it's usually smaller, and in an alloy it also counts how the atoms share the space.", "Our own script averages the atoms' charges, and gives any maximum of the density on a bond between two like atoms of a non-metal or metalloid to those atoms.", "Electrons between the atoms, as in an electride, count as an atom's unless the density has a maximum there.", "The remaining notes are on the crystal's structure and ground state.", "r²SCAN+rVV10 can give a metal moments that are too large, or that the real one lacks, and can choose the wrong order."], "caution": "The crystal's structure or ground state is in some doubt; see the notes after the results.", "values": {"mean_charges_e": {"Sr": 1.29, "Al": -2.3, "O": -1.56}, "mean_basin_volumes_Å3": {"Sr": 21.3, "Al": 55.6, "O": 17.0}}, "structure": {"cell": {"a": 5.149}, "sites": [["Sr", "3c", 0, 0.5, 0.5], ["Al", "1a", 0, 0, 0], ["O", "1b", 0.5, 0.5, 0.5]], "relaxed_in": "r²SCAN+rVV10", "starting_structure": "a calculated one from the Alexandria database"}, "ground_state": {"method": "r²SCAN+rVV10", "program": "our DFT code", "energy_above_hull_meV_per_atom": 14, "magnetic_order": "antiferromagnetic"}, "notes_on_the_results": {"notes": ["The remaining notes are on the crystal's structure and ground state.", "In its magnetic order, a distortion strains the crystal by up to 1.5% and shifts atoms by up to 0.01 Å, which is averaged out in the structure that is given."]}, "run_times": {"this_property": ["Our DFT code, r²SCAN+rVV10 single point with Bader charges (20 atoms, 256 k-points, spin-polarised): 45 s on 16 vCPUs (AMD EPYC)."]}}